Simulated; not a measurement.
{"material": "amorphous BTaO₄ on monolayer WS₂", "family": "amorphous insulators on monolayer channels", "design": {"channel": "WS2", "host": "Ta", "guest": "B", "share": 0.5, "nitrogen": 0}, "what": "one cell of amorphous BTaO₄", "formula": "Ta18B18O72", "method": "Quenched from the melt with the learned potential PET-MAD, which also gave the vibrations, and relaxed with its cell in r²SCAN (our DFT code). The gap with vibrations is from one snapshot, so its difference from the gap at rest is noisy. A gap is at Γ. It passes over one filled level for every 20 anions, and up to as many empty ones that are spread over fewer than ten atoms. The optical permittivity is from r²SCAN in VASP.", "check_against_measurements": {"summary": "This method failed its check, against 20 barriers for holes by photoemission on MoS₂ and WS₂ of one or more layers. A change of insulator was 1.31 eV off (root mean square), where 0.5 was allowed and predicting no change gives 1.28. The values were 1.0 eV off, and the worst, one each of TiO₂ and ZnO, 2.5 eV. Three changes of channel on silica were 0.95 eV off, against 0.57. Six conduction edges by internal photoemission were from 0.4 eV too low to 1.4 eV too high. These figures are from before hydrogen was tethered to the anions in the melt. The channel's gap, which the barrier for electrons subtracts, is unchecked, as are the density, the permittivity and the bonds.", "properties": {}}, "caveats": ["By our own rule, a cell is partly crystallised if its cations' strongest Bragg peak is over half a perfect crystal's. Glassy ones have 0.15 to 0.4 of it, and some lie between.", "The hybrid's gaps of these glasses can miss those of real films by about 2 eV either way. Silica's is 9.9 eV against a measured 8.9 (Afanas'ev and Stesmans, 2000)."], "quench_ps": 14.4, "partly_crystallised": false, "density_g_cm3": 4.738, "optical_permittivity_zz": 3.116, "gap_ev": {"r2scan": 4.121, "hse06": 5.207, "dielectric_dependent_pbe0": 6.653, "dielectric_dependent_pbe0_with_vibrations": 6.684}, "cations": {"B": {"anions_around": 3.056, "median_bond_angstrom": 1.371}, "Ta": {"anions_around": 5.222, "median_bond_angstrom": 1.925}}, "largest_force_left_ev_angstrom": 0.049, "structure_from_learned_potential": {"lattice_angstrom": [[11.653, 0.0, 0.0], [0.0, 11.653, 0.0], [0.0, 0.0, 11.653]], "sites_fractional": [["O", 0.4341, 0.682, 0.8197], ["O", 0.1739, 0.1105, 0.4063], ["B", 0.5989, 0.8419, 0.7194], ["O", 0.1267, 0.9218, 0.8647], ["O", 0.4524, 0.1239, 0.2574], ["O", 0.5067, 0.7048, 0.1581], ["O", 0.3604, 0.0211, 0.8026], ["O", 0.973, 0.2747, 0.4427], ["O", 0.0624, 0.4325, 0.3466], ["Ta", 0.6585, 0.3807, 0.2388], ["O", 0.1249, 0.0806, 0.6433], ["Ta", 0.1447, 0.9856, 0.5081], ["O", 0.8054, 0.3292, 0.1905], ["O", 0.8666, 0.8192, 0.4997], ["O", 0.6206, 0.7114, 0.3623], ["O", 0.0674, 0.5004, 0.7998], ["O", 0.706, 0.4752, 0.3682], ["O", 0.2549, 0.5802, 0.8114], ["Ta", 0.6625, 0.462, 0.8572], ["O", 0.6295, 0.8201, 0.9817], ["O", 0.8514, 0.9116, 0.32], ["O", 0.198, 0.8696, 0.4002], ["Ta", 0.4924, 0.2537, 0.99], ["B", 0.329, 0.6637, 0.8575], ["Ta", 0.4545, 0.006, 0.5511], ["B", 0.5093, 0.643, 0.7281], ["O", 0.4902, 0.9112, 0.4229], ["O", 0.6255, 0.2625, 0.3489], ["Ta", 0.7947, 0.2415, 0.047], ["O", 0.3487, 0.0008, 0.0019], ["Ta", 0.0469, 0.5709, 0.431], ["Ta", 0.9546, 0.8061, 0.6399], ["Ta", 0.1966, 0.0481, 0.7871], ["B", 0.6774, 0.1961, 0.4289], ["B", 0.7006, 0.8738, 0.909], ["O", 0.8914, 0.9292, 0.7126], ["O", 0.9516, 0.1904, 0.0382], ["O", 0.9013, 0.6149, 0.3614], ["O", 0.4386, 0.1411, 0.455], ["B", 0.4259, 0.1897, 0.352], ["O", 0.1995, 0.0921, 0.2073], ["O", 0.9224, 0.6948, 0.7597], ["Ta", 0.3454, 0.0565, 0.1553], ["B", 0.0403, 0.318, 0.3559], ["O", 0.9905, 0.6426, 0.5712], ["O", 0.6048, 0.9075, 0.2238], ["O", 0.1788, 0.1664, 0.8752], ["B", 0.1462, 0.5706, 0.8539], ["B", 0.1747, 0.7297, 0.9767], ["O", 0.378, 0.9087, 0.2125], ["B", 0.902, 0.9033, 0.4259], ["O", 0.8859, 0.269, 0.6259], ["O", 0.5425, 0.4095, 0.9555], ["B", 0.9419, 0.3283, 0.5423], ["O", 0.3703, 0.2183, 0.0796], ["O", 0.7766, 0.3693, 0.953], ["O", 0.0482, 0.0084, 0.0336], ["O", 0.7679, 0.0927, 0.1545], ["Ta", 0.8162, 0.0388, 0.8189], ["Ta", 0.7252, 0.998, 0.2678], ["O", 0.7446, 0.142, 0.9223], ["O", 0.3987, 0.3822, 0.6041], ["O", 0.3044, 0.9723, 0.5772], ["O", 0.1969, 0.5373, 0.5259], ["O", 0.124, 0.8178, 0.0369], ["O", 0.6813, 0.5391, 0.172], ["Ta", 0.4903, 0.2842, 0.7037], ["B", 0.0981, 0.9167, 0.9794], ["O", 0.6006, 0.7275, 0.7188], ["O", 0.5081, 0.1004, 0.9272], ["O", 0.3418, 0.731, 0.3555], ["O", 0.5597, 0.5326, 0.7509], ["O", 0.6823, 0.5974, 0.9477], ["Ta", 0.9435, 0.5418, 0.7062], ["O", 0.6946, 0.0815, 0.4043], ["B", 0.9943, 0.0987, 0.9807], ["B", 0.2287, 0.7619, 0.3708], ["O", 0.4938, 0.4089, 0.2243], ["B", 0.1509, 0.1497, 0.2989], ["O", 0.141, 0.6803, 0.3595], ["B", 0.4088, 0.039, 0.9075], ["O", 0.7636, 0.1178, 0.683], ["O", 0.9864, 0.9773, 0.4571], ["O", 0.9618, 0.0873, 0.8653], ["O", 0.8045, 0.9162, 0.9362], ["Ta", 0.6437, 0.6888, 0.0762], ["O", 0.0889, 0.2454, 0.278], ["O", 0.5401, 0.9066, 0.6445], ["Ta", 0.3545, 0.5199, 0.536], ["O", 0.1029, 0.8503, 0.6156], ["O", 0.4039, 0.4937, 0.3846], ["O", 0.2871, 0.7329, 0.9453], ["O", 0.6339, 0.3201, 0.7566], ["O", 0.7646, 0.7284, 0.1746], ["O", 0.6669, 0.9059, 0.798], ["O", 0.8067, 0.4869, 0.7532], ["B", 0.4222, 0.3989, 0.3147], ["O", 0.1085, 0.6371, 0.9434], ["O", 0.4351, 0.6291, 0.6166], ["B", 0.7864, 0.2069, 0.6144], ["O", 0.621, 0.2595, 0.0973], ["O", 0.3742, 0.2965, 0.3466], ["O", 0.9706, 0.4416, 0.5616], ["Ta", 0.7434, 0.624, 0.309], ["O", 0.5011, 0.1353, 0.6558], ["O", 0.7116, 0.2429, 0.529], ["Ta", 0.4801, 0.8059, 0.2965], ["O", 0.4099, 0.2799, 0.8371]]}, "structure_after_r2scan": {"lattice_angstrom": [[11.283, 0.114, -0.133], [0.114, 11.807, -0.11], [-0.133, -0.11, 12.115]], "sites_fractional": [["O", 0.4347, 0.6957, 0.817], ["O", 0.1827, 0.1079, 0.4103], ["B", 0.6061, 0.8438, 0.7154], ["O", 0.1202, 0.9163, 0.8602], ["O", 0.443, 0.1368, 0.2568], ["O", 0.5076, 0.7145, 0.1477], ["O", 0.3614, 0.0037, 0.8157], ["O", 0.9596, 0.2832, 0.4489], ["O", 0.0611, 0.4325, 0.3624], ["Ta", 0.6596, 0.3816, 0.2388], ["O", 0.1435, 0.0805, 0.6423], ["Ta", 0.1519, 0.9871, 0.5097], ["O", 0.8092, 0.3319, 0.1817], ["O", 0.8693, 0.8314, 0.4959], ["O", 0.6213, 0.712, 0.3501], ["O", 0.0686, 0.5059, 0.7889], ["O", 0.7164, 0.4753, 0.3594], ["O", 0.2595, 0.5842, 0.8104], ["Ta", 0.6589, 0.4549, 0.8564], ["O", 0.6443, 0.8087, 0.9786], ["O", 0.8661, 0.9104, 0.3164], ["O", 0.1928, 0.8648, 0.4075], ["Ta", 0.4888, 0.2453, 0.9881], ["B", 0.3301, 0.6707, 0.8558], ["Ta", 0.4736, 0.9993, 0.5393], ["B", 0.5102, 0.6493, 0.7317], ["O", 0.4996, 0.9066, 0.4112], ["O", 0.6433, 0.2625, 0.3429], ["Ta", 0.7942, 0.2418, 0.0465], ["O", 0.3308, 0.0028, 0.0078], ["Ta", 0.0469, 0.5731, 0.4415], ["Ta", 0.95, 0.8131, 0.6369], ["Ta", 0.1954, 0.0377, 0.7881], ["B", 0.6846, 0.1922, 0.4225], ["B", 0.7033, 0.8719, 0.9083], ["O", 0.8763, 0.9298, 0.7107], ["O", 0.9551, 0.1918, 0.0288], ["O", 0.9036, 0.6205, 0.365], ["O", 0.4638, 0.1338, 0.4499], ["B", 0.4319, 0.1898, 0.3577], ["O", 0.1903, 0.0974, 0.2151], ["O", 0.9136, 0.7017, 0.7507], ["Ta", 0.3367, 0.067, 0.1548], ["B", 0.0337, 0.3213, 0.3696], ["O", 0.9874, 0.6496, 0.5735], ["O", 0.6147, 0.9106, 0.2199], ["O", 0.1751, 0.1552, 0.8726], ["B", 0.1467, 0.5739, 0.8473], ["B", 0.1691, 0.7297, 0.9695], ["O", 0.3789, 0.9225, 0.2081], ["B", 0.9079, 0.9102, 0.424], ["O", 0.8753, 0.2817, 0.6248], ["O", 0.5344, 0.3963, 0.9435], ["B", 0.929, 0.3391, 0.5444], ["O", 0.3628, 0.2209, 0.0743], ["O", 0.7757, 0.3628, 0.9519], ["O", 0.05, 0.0093, 0.0243], ["O", 0.776, 0.0949, 0.1504], ["Ta", 0.8039, 0.0427, 0.8183], ["Ta", 0.7392, 0.0004, 0.2591], ["O", 0.7331, 0.1424, 0.923], ["O", 0.3909, 0.3739, 0.6191], ["O", 0.322, 0.9637, 0.5669], ["O", 0.1934, 0.534, 0.5397], ["O", 0.1138, 0.8164, 0.0263], ["O", 0.6714, 0.5364, 0.1715], ["Ta", 0.4817, 0.2676, 0.707], ["B", 0.0935, 0.9146, 0.971], ["O", 0.602, 0.7309, 0.715], ["O", 0.5037, 0.0868, 0.9453], ["O", 0.3416, 0.7403, 0.3343], ["O", 0.562, 0.5417, 0.7613], ["O", 0.6786, 0.5822, 0.9555], ["Ta", 0.9358, 0.5497, 0.704], ["O", 0.7075, 0.0806, 0.3921], ["B", 0.9947, 0.0987, 0.9726], ["B", 0.2289, 0.7611, 0.3708], ["O", 0.4883, 0.4086, 0.2446], ["B", 0.1491, 0.1503, 0.3104], ["O", 0.1476, 0.6739, 0.3728], ["B", 0.4012, 0.0284, 0.9209], ["O", 0.7657, 0.1286, 0.6883], ["O", 0.9881, 0.9885, 0.4599], ["O", 0.9556, 0.0862, 0.8621], ["O", 0.8081, 0.9198, 0.93], ["Ta", 0.6483, 0.6828, 0.0729], ["O", 0.0824, 0.2455, 0.2968], ["O", 0.5753, 0.9064, 0.626], ["Ta", 0.3549, 0.5123, 0.5528], ["O", 0.1014, 0.8616, 0.6193], ["O", 0.407, 0.4913, 0.4074], ["O", 0.285, 0.7363, 0.9416], ["O", 0.6274, 0.3189, 0.7506], ["O", 0.7758, 0.7157, 0.1705], ["O", 0.6542, 0.908, 0.8052], ["O", 0.805, 0.4882, 0.7602], ["B", 0.4246, 0.3985, 0.3366], ["O", 0.1046, 0.6372, 0.9342], ["O", 0.434, 0.6263, 0.6249], ["B", 0.7809, 0.2103, 0.6148], ["O", 0.6162, 0.2629, 0.0971], ["O", 0.3818, 0.297, 0.3699], ["O", 0.9569, 0.4513, 0.5621], ["Ta", 0.7454, 0.6232, 0.301], ["O", 0.4974, 0.122, 0.6556], ["O", 0.7016, 0.2293, 0.5279], ["Ta", 0.4814, 0.8126, 0.282], ["O", 0.4056, 0.2557, 0.8365]]}, "run_times": ["r²SCAN and HSE06 on the channel in our DFT code, 2 runs (3 to 12 atoms): 22 to 28 s each on 16 vCPUs (AMD EPYC, Intel Xeon).", "melt, quench and vibrations of the glass with PET-MAD, 6 runs (108 atoms): 2,777 to 2,928 s each on 4 vCPUs (AMD EPYC).", "r²SCAN relaxation of the glass in our DFT code, 6 runs (108 atoms): 196 to 463 s each on 16 vCPUs (AMD EPYC).", "levels of the glass in our DFT code, once with HSE06 and twice with dielectric-dependent PBE0, 6 runs (108 atoms): 207 to 938 s each on 16 vCPUs (AMD EPYC).", "melt and quench of the film with PET-MAD, 16 runs (132 atoms): 1,993 to 2,353 s each on 4 vCPUs (AMD EPYC).", "relaxation of the sheet on the film with PET-MAD and D3, 16 runs (168 atoms): 502 to 789 s each on 4 vCPUs (AMD EPYC).", "r²SCAN+rVV10 relaxation of the stack in our DFT code, 16 runs (168 atoms): 70 to 147 s each on 16 vCPUs (AMD EPYC, Intel Xeon)."]}